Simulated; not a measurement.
{"formula": "Zr10MnSb5", "space_group": "I422", "property": "Mössbauer parameters", "of": {"nucleus": "121Sb"}, "method": {"name": "r²SCAN", "program": "dft", "known_error": "In our tests its isomer shifts missed 16 measured ones by 0.5 mm/s on average, and its quadrupole couplings missed 83 measured ones of various elements, three of them Sb's, by 10% in the median."}, "notes": ["The parameters are for atoms at rest. Velocities are for the γ ray of 37.13 keV. The coupling is eQVzz, for the ground level's tabulated quadrupole moment Q of −543 mb (Stone, IAEA, INDC(NDS)-0833, 2021). A site's number counts its element's sites in the structure's order.", "The hyperfine field rests on the calculated magnetic order, leaves out its orbital and dipolar parts, and isn't given as a value. At Sb in Pd₂MnSb it was 15% too large (Phys. Rev. C 13, OSTI 7362589).", "The isomer shift is against InSb, from the density at the nucleus by a straight line that is fitted to the measured shifts of 16 sites. In our tests that line put InSb itself at +0.47 mm/s, and not at zero. How well it ranks similar crystals hasn't been tested.", "Spin–orbit coupling is left out, which can move the gradients at and beside Sb. In our tests it moved some heavy elements' by next to nothing, and Bi's in Bi₂Se₃ by over half.", "The gradients are those of the magnetic state, whose order, uneven filling of the orbitals or slight distortion can give a site a gradient or an asymmetry that the structure's symmetry forbids.", "Where the asymmetry is near 1, the signs and Vzz's axis say little.", "The remaining notes are on the crystal's structure and ground state.", "r²SCAN can give a metal moments that are too large, or that the real one lacks, and can choose the wrong order."], "structure": {"cell": {"a": 11.192, "c": 5.578}, "sites": [["Zr", "4c", 0, 0.5, 0], ["Zr", "16k", 0.0773, 0.2176, 0.7571], ["Mn", "2a", 0, 0, 0], ["Sb", "2b", 0, 0, 0.5], ["Sb", "8j", 0.3369, 0.8369, 0.25]], "relaxed_in": "r²SCAN", "starting_structure": "a calculated one, made by putting other elements into a structure from the Materials Project or the Crystallography Open Database and relaxing it with the learned potential PET-OMat"}, "values": {"sites": {"Sb1": {"isomer_shift_mm_per_s": 2.54, "quadrupole_coupling_mm_per_s": -1.92, "Vzz_1e21_V_per_m2": 4.38, "asymmetry": 0, "Vzz_axis": "along c (towards a neighbouring Mn)", "contact_hyperfine_field_T": null}, "Sb2": {"isomer_shift_mm_per_s": 2.22, "quadrupole_coupling_mm_per_s": -5.2, "Vzz_1e21_V_per_m2": 11.9, "asymmetry": 0.9, "Vzz_axis": "at 62° to its shortest bond (to Zr)", "contact_hyperfine_field_T": null}}, "mean_isomer_shift_mm_per_s": 2.29}, "ground_state": {"method": "r²SCAN", "program": "dft", "energy_above_hull_meV_per_atom": 0, "magnetic_order": "antiferromagnetic"}, "notes_on_the_results": {"notes": ["At Sb1 the calculation gives a contact hyperfine field of size 15.1 T.", "At Sb2 the calculation gives a contact hyperfine field of zero.", "By Löwdin's projections, Sb1's valence shell holds 1.45 s and 3.75 p electrons, of which the p orbital along the axis of Vzz holds 1.25 electrons, and the two across it 1.25 each on average; Sb2's valence shell holds 1.47 s and 3.75 p electrons, of which the p orbital along the axis of Vzz holds 1.22 electrons, and the two across it 1.27 each on average. These counts move charge from anions to cations, so they compare only between sites with like neighbours, and to about 0.03 electron. In our tests an imbalance of under 0.2 electron followed the gradient poorly. In a few test crystals an s electron was worth about −19 mm/s of shift, and a p electron +1."]}, "run_times": {"this_property": ["r²SCAN single point with electric field gradients, 2 runs (32 atoms, spin-polarised): 2.8 min (160 k-points) and 3.3 min (72 k-points) on 16 vCPUs (AMD EPYC).", "r²SCAN single point (32 atoms, 160 k-points, spin-polarised): 5.6 min on 16 vCPUs (AMD EPYC).", "Together these used 3.1 vCPU-hours."]}}